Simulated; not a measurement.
{"formula": "NiPS3", "space_group": "C2/m", "property": "relaxed structure and ground state", "method": {"name": "AM05", "program": "VASP 6.6.1", "in_general": "The crystal is relaxed with density functional theory in VASP, a plane-wave PAW code, using AM05, a GGA functional, with spin. DFT starts from a learned potential's guess (PET-MAD or PET-OMat) where that lies near the starting structure, and from the starting structure too where the guess goes far. A few collinear magnetic orders are tried wherever a moment survives, and the relaxation keeps the starting symmetry unless such an order lowers it. All this is at 0 K, for perfectly ordered crystals, without zero-point energy, spin–orbit coupling, a Hubbard U or long-range dispersion forces. VASP gives the energies, forces and stresses, and our own optimiser moves the atoms and the cell, with the stress corrected for the finite cutoff."}, "caution": "Some of these results are doubtful; see the notes after them.", "values": {"volume_Å3_per_atom": 27.69, "density_g_per_cm3": 2.23, "band_gap_eV": 0.51, "least_direct_gap_eV": 0.58, "magnetic_order": "antiferromagnetic", "net_spin_moment_μB_per_formula_unit": 0.0, "largest_atomic_spin_moment_μB": 0.96}, "structure": {"cell": {"a": 5.734, "b": 9.925, "c": 9.993, "beta": 103.18}, "sites": [["Ni", "4g", 0, 0.1664, 0], ["P", "4i", 0.4557, 0, 0.8886], ["S", "4i", 0.2107, 0, 0.1518], ["S", "8j", 0.2351, 0.3251, 0.1516]], "relaxed_in": "AM05", "starting_structure": "a calculated one from the Materials Project", "before_relaxation": {"space_group": "C2/m", "cell": {"a": 5.82, "b": 10.084, "c": 6.896, "beta": 106.22}, "sites": [["Ni", "4g", 0, 0.1669, 0], ["P", "4i", 0.4448, 0, 0.8351], ["S", "4i", 0.2305, 0, 0.2293], ["S", "8j", 0.2492, 0.3271, 0.2292]]}}, "notes_on_the_results": {"notes": ["Relaxed NiPS₃: space group C2/m, 10 atoms in the primitive cell, 27.69 Å³ per atom, 2.23 g/cm³", "Neighbours: Ni has 6 S at 2.38 Å [NiS₆ octahedron, angles 86 to 97°]. P has 3 S at 2.04 Å and 1 P at 2.17 Å. S1 has 1 P at 2.04 Å and 2 Ni at 2.38 Å. S2 has 1 P at 2.04 Å and 2 Ni at 2.38 Å. The shortest Ni–Ni distance is 3.30 Å.", "The strongest bonds, judged by their lengths, form layers, and the shortest contact between those is S–S at 6.93 Å.", "DFT ends in this structure from a learned potential's guess, which lay near the starting structure.", "Elemental S couldn't be calculated in AM05, so there is no formation energy.", "Magnetism: antiferromagnetic, with no net moment. Spins are opposed in 1/3 of the Ni–Ni pairs at 3.31 Å. The moments within atomic spheres, whose radii are about 0.4 of each atom's shortest bond and so grow with it, are Ni ±0.96, S2 ±0.08 μB.", "This is the lowest state found from 19 collinear starts. On the structure relaxed from parallel spins, rougher runs with fewer k-points give the states these energies in meV per Ni, by the share of Ni–Ni pairs that are opposed: 1/3 at 3.30 Å and none at 9.77 Å, −98; 1/3 at 3.30 Å and half at 9.77 Å, −97; this order (1/3 at 3.30 Å and all at 9.77 Å), −96; all at 3.30 Å and all at 9.77 Å, −86; no moments, 0. With each relaxed and with the full k-points, this state lies 104 meV per Ni below the state without moments. The order that is lowest in the list ends 0.2 meV per Ni above this one. The list leaves out further states, from −85 up. In the list, the state at 0 is a metal.", "Band gap (AM05): 0.51 eV, indirect. The least direct gap is 0.58 eV. That is in the zone of the magnetic cell, which is twice as large as the crystal's primitive cell and folds its bands."], "on_the_method": {"caveats": ["Its layers, chains or molecules are all but unbound in this functional, so its volume probably depends on where the relaxation stopped."]}}, "run_times": {"this_calculation": ["VASP, AM05 single point, 10 runs (10 atoms, light settings): from 55 s (24 k-points, spin-polarised) to 32 min (96 k-points, spin-polarised) on 16 vCPUs, summing to 1.7 h.", "VASP, AM05 single point, 12 runs (spin-polarised, light settings): from 2.6 min (20 atoms, 72 k-points) to 7.8 h (40 atoms, 36 k-points) on 32 vCPUs (AMD EPYC), summing to 16 h.", "The learned potential PET-OMat, finite-difference Hessian to precondition DFT's relaxation, 16 runs: from 7 s (10 atoms) to 15 s (20 atoms) on 4 vCPUs, summing to 2.7 min.", "VASP, AM05 relaxation, 10 runs (10 atoms): from 21 min (100 k-points, spin-polarised, 11 steps) to 3.7 h (75 k-points, spin-polarised, 9 steps) on 16 vCPUs, summing to 19 h.", "VASP, AM05 relaxation, 6 runs (20 atoms, spin-polarised): from 73 min (30 k-points, 19 steps) to 6.6 h (45 k-points, 6 steps) on 32 vCPUs, summing to 25 h.", "VASP, AM05 single point with band energies (20 atoms, 45 k-points, bands at 116 k-points, spin-polarised): 63 min on 32 vCPUs (AMD EPYC).", "Together these used 1665 vCPU-hours."]}}